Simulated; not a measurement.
{"formula": "V2NiPd8", "space_group": "C2/m", "property": "magnetic ground state among collinear orders", "method": {"name": "r²SCAN", "program": "dft", "known_error": "On metals of V to Ni other than oxides and halides in our tests, it told rightly whether a magnet has a net moment or is an antiferromagnet in 82 of 96, made strong magnets' net moments 14% too large on average, and gave moments to 13 of 22 that have no magnetic order. Its competing phases and elements may have used any of our builds. Put on one zero, their energies agreed within 0.13 meV per atom in nine of ten, but about one magnetic run in fifty ended in another state."}, "notes": ["The moments are spins alone, and a site's is that within a sphere whose radius is about 0.4 of its atom's shortest bond.", "A label such as Pd2 counts that element's sites, in the structure's order.", "The polarisation is averaged over about 0.1 eV.", "Moments that are too large can reverse the polarisation's sign, as they do in iron.", "In our tests r²SCAN made most magnetic metals' net moments too large, a few by over half. A weak moment can be several times too large, and even a large one may not be real."], "caution": "Some of these results are doubtful; see the notes after them.", "structure": {"cell": {"a": 13.768, "b": 3.91, "c": 6.102, "beta": 105.75}, "sites": [["V", "4i", 0.2759, 0, 0.3551], ["Ni", "2a", 0, 0, 0], ["Pd", "4i", 0.0971, 0, 0.4566], ["Pd", "4i", 0.1791, 0, 0.9165], ["Pd", "4i", 0.3567, 0, 0.8033], ["Pd", "4i", 0.4554, 0, 0.2663]], "relaxed_in": "r²SCAN", "starting_structure": "a calculated one from the Alexandria database"}, "values": {"magnetic_order": "ferrimagnetic", "kind_of_order_is_decided_in_this_method": true, "net_moment_μB_per_formula_unit": 2.41, "magnetisation_T": 0.18, "site_moments_μB": {"V": 1.58, "Ni": -1.01, "Pd2": -0.09, "Pd4": -0.08}, "spin_polarisation_at_fermi_level_percent": 35, "list_of_orders": [{"order": "the ground state's order (spins opposed in none of the V–V pairs at 2.86 Å, all of the Ni–V pairs at 3.80 Å, none of the V–V pairs at 4.61 Å and none at 5.96 Å)", "energy_meV_per_magnetic_atom": -22}, {"order": "spins opposed in none of the V–V pairs at 2.86 Å, all of the Ni–V pairs at 3.80 Å, all of the V–V pairs at 4.61 Å and all at 5.96 Å", "energy_meV_per_magnetic_atom": -6.8}, {"order": "spins opposed in none of the V–V pairs at 2.86 Å, none of the Ni–V pairs at 3.80 Å, all of the V–V pairs at 4.61 Å and all at 5.96 Å", "energy_meV_per_magnetic_atom": -3.2}, {"order": "parallel spins", "energy_meV_per_magnetic_atom": 0}, {"order": "spins opposed in all of the V–V pairs at 2.86 Å, none of the Ni–V pairs at 3.80 Å, all of the V–V pairs at 4.61 Å and none at 5.96 Å", "energy_meV_per_magnetic_atom": 8.9}]}, "ground_state": {"method": "r²SCAN", "program": "dft", "energy_above_hull_meV_per_atom": 53}, "notes_on_the_results": {"notes": ["By their coarse meshes of k-points, the list's energies can be several meV off.", "Spins are parallel out to 2.85 Å, and opposed in all of the Ni–V pairs at 3.83 Å and in none of the Ni–Ni pairs at 3.91 Å.", "This is the lowest state found from 14 collinear starts. The list's distances and energies, per V or Ni atom, are from rougher runs with fewer k-points, on the structure relaxed from parallel spins. With the two compared states relaxed and with the full k-points, this state lies 24 meV per V or Ni atom below parallel spins. The list leaves out further states, from +6.3 up."]}}